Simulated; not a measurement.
{"formula": "RuTe2", "space_group": "Pa-3", "property": "point defect", "of": {"defect": "As on Te's site"}, "method": {"name": "r²SCAN supercell at one k-point, searched from several starting structures in PBEsol, corrected for its size, and set against HSE06's band edges", "program": "VASP 6.6.1, with our DFT code for the band edges and the permittivity, and pydefect 0.10.1 for the correction", "known_error": "Twenty-four acceptors' levels were 0.26 eV from measured ones on average, and mostly too deep; formation energies were 0.5 eV off for Schottky and Frenkel pairs, nearly all in halides, and a like calculation of neutral oxygen vacancies was 0.8 eV off."}, "notes": ["Only the nearest neighbours are listed, so longer bonds may be left out.", "The remaining notes are on the crystal's structure and ground state.", "A real form can lie above another if it is made at high pressure or temperature. DFT can also misrank two forms, as r²SCAN puts rutile above anatase, and hcp Co above bcc."], "caution": "Some of these results are doubtful; see the notes after them.", "values": {"host_band_gap_eV": 0.74, "stable_charges": [1, -1], "transition_levels": [{"charges": "+1/-1", "above_valence_band_eV": 0.49, "below_conduction_band_eV": 0.25}], "formation_energy_with_fermi_level_at_valence_band_top_eV": {"+1": 0.8, "-1": 1.79}, "formation_energy_with_fermi_level_in_mid_gap_eV": 1.17, "growth_for_these_energies": {"favours_the_defect": "most", "chemical_potentials_from_elements_at_0_K_eV": {"As": -0.26, "Te": 0.0}, "in_equilibrium_with": ["solid RuAsTe from the Materials Project"]}}, "structure": {"cell": {"a": 6.442}, "sites": [["Ru", "4a", 0, 0, 0], ["Te", "8c", 0.3734, 0.3734, 0.3734]], "relaxed_in": "r²SCAN", "starting_structure": "a measured one from the Crystallography Open Database"}, "ground_state": {"method": "r²SCAN", "program": "our DFT code", "energy_above_hull_meV_per_atom": 11, "magnetic_order": "none"}, "notes_on_the_results": {"notes": ["Charges from +1 to −1 were calculated, in a supercell of 48 atoms whose images lie 11.2 Å apart. There, at one mean-value k-point, away from Γ, VASP relaxed nine defect structures with PBEsol, and then, with r²SCAN, the best at each charge that the defect held. A relaxation stops, often at its first step in the second functional, once it is predicted to gain under 4 meV more in the first or 8 meV in the second, and that gain is counted. One that runs out of steps may have up to 50 meV left. The size correction (after Kumagai and Oba) uses a static permittivity of 23, from our DFT code's perturbation theory with r²SCAN. That functional gives this crystal a direct gap of only 0.51 eV, so the permittivity is a rough one, from a coarse k-mesh that avoids the points of high symmetry.", "Aligned by the mean electrostatic potential, HSE06's valence-band top lies 0.37 eV below r²SCAN's, and its conduction-band bottom 0.07 eV above r²SCAN's, whose gap is 0.30 eV with the supercell's settings. These values leave out spin–orbit coupling, which narrows the ground state's gap by 0.02 eV. Unless it is said below, a deep level stays put while those edges move, so its depth changes by that edge's shift.", "The level (+1/−1) takes more than one electron at once (negative U), and there the charge 0 lies 0.24 eV higher by a hydrogen-like estimate.", "At a charge of −1, it has 3 Ru at 2.62 Å and 1 Te at 2.69 Å, where Te had 3 Ru at 2.67 Å and 1 Te at 2.82 Å. At a charge of +1, it has 2 Ru at 2.42 Å and 1 Te at 2.71 Å, where Te had 3 Ru at 2.67 Å and 1 Te at 2.82 Å (of which 1 Ru is now 3.16 Å away), and lies 0.4 Å off the site.", "The remaining notes are on the crystal's structure and ground state.", "The crystal lies 11 meV per atom above another structure of this formula, a measured one (COD 1528256) in space group Pnnm.", "In r²SCAN, a gap as narrow as this crystal's is often half the real one, or less."]}, "run_times": {"this_property": ["Our DFT code, r²SCAN single point (12 atoms, 32 k-points): 6 s on 4 vCPUs (AMD EPYC).", "Our DFT code, HSE06 single point with band energies (12 atoms, 54 k-points, bands at 2 k-points): 60 s on 16 vCPUs (AMD EPYC).", "Our DFT code, HSE06 single point (12 atoms, 54 k-points): 33 s on 16 vCPUs (AMD EPYC).", "Our DFT code, r²SCAN single point with band energies (12 atoms, 5×5×5 k-mesh, bands at 4 k-points): 8 s on 4 vCPUs (AMD EPYC).", "Our DFT code, r²SCAN DFPT permittivity and Born charges with their ground state (12 atoms, 32 k-points): 7.3 min on 4 vCPUs (AMD EPYC).", "Our DFT code, r²SCAN DFPT Γ-point phonons with their ground state (12 atoms, 32 k-points): 5.4 min on 16 vCPUs (AMD EPYC).", "pydefect, finite-size charge corrections, 8 runs: 2 to 3 s each on 4 vCPUs (AMD EPYC), summing to 21 s.", "Its runs, timed or not, include those on the perfect crystal, and any on an element, but not those behind its hull of competing phases."]}}